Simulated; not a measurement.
{"formula": "SrLa3MgAlO8", "space_group": "Amm2", "property": "Seebeck coefficient against doping and temperature", "of": {"carriers": "holes"}, "method": {"name": "Boltzmann equation at a constant relaxation time, on HSE06's bands with spin–orbit coupling, as our own script fitted them to its levels and r²SCAN's", "program": "The DFT code and BoltzTraP2 26.3.1", "known_error": "In our only tests with gaps over 1 eV in r²SCAN, on three oxides and TiCoSb, whose gaps reach 2.2 eV, it fell short of all 14 measured coefficients, typically by a third."}, "notes": ["BoltzTraP2 interpolated the bands from 256 k-points that symmetry leaves distinct, and misses further points near the edges by about 2 meV.", "Each mass is that of one parabolic band with as many holes and the same conductivity or Seebeck coefficient.", "The values without an axis are for grains of all orientations side by side.", "While one sign of carrier conducts, the coefficient depends on how the relaxation time changes with energy, and not on its length. The second set of values has scattering in proportion to the density of states, which in doped crystals missed measurements by more, nearly always falling short, and sometimes had the wrong sign.", "Doping only moves the Fermi level in the static crystal's bands, which is crude at 10²¹ per cm³. Phonon drag and polarons are left out, and whether the crystal can be so doped or so heated isn't calculated.", "The remaining notes are on the crystal's structure and ground state.", "The gap in r²SCAN is typically 20 to 30% too narrow, by our tests."], "caution": "Some of these results are doubtful; see the notes after them.", "values": {"net_doping_per_cm3": [1e+18, 1e+19, 1e+20, 1e+21], "seebeck_coefficient_microvolt_per_K": {"300 K": [694, 496, 300, 116], "600 K": [769, 571, 373, 181], "900 K": [816, 618, 420, 226]}, "seebeck_coefficient_with_scattering_by_density_of_states_microvolt_per_K": {"300 K": [649, 452, 260, 90], "600 K": [728, 530, 332, 139], "900 K": [769, 571, 373, 177]}, "seebeck_coefficient_by_axis_microvolt_per_K": {"a": {"300 K": [685, 487, 291, 122], "600 K": [799, 601, 405, 224], "900 K": [868, 670, 472, 281]}, "b": {"300 K": [718, 520, 325, 151], "600 K": [818, 620, 422, 230], "900 K": [867, 669, 471, 275]}, "c": {"300 K": [692, 494, 297, 108], "600 K": [750, 552, 353, 155], "900 K": [782, 583, 385, 186]}}, "conductivity_over_relaxation_time_1e18_per_ohm_m_s": {"300 K": [0.015, 0.15, 1.5, 14], "600 K": [0.013, 0.13, 1.3, 12], "900 K": [0.011, 0.11, 1.1, 10]}, "conductivity_over_relaxation_time_by_axis_1e18_per_ohm_m_s": {"a": {"300 K": [0.0065, 0.065, 0.64, 5.6], "600 K": [0.006, 0.06, 0.59, 5.9], "900 K": [0.0061, 0.061, 0.61, 6.1]}, "b": {"300 K": [0.0057, 0.057, 0.57, 6.2], "600 K": [0.0067, 0.067, 0.67, 7.1], "900 K": [0.007, 0.07, 0.71, 7.2]}, "c": {"300 K": [0.033, 0.33, 3.3, 30], "600 K": [0.026, 0.26, 2.6, 23], "900 K": [0.019, 0.19, 1.9, 17]}}, "fermi_level_below_the_valence_band_top_eV": {"300 K": [-0.14, -0.08, -0.02, 0.06], "600 K": [-0.35, -0.23, -0.11, 0.03], "900 K": [-0.57, -0.39, -0.21, -0.02]}, "conductivity_mass_in_electron_masses": {"300 K": [1.9, 1.9, 1.9, 2.0], "600 K": [2.2, 2.2, 2.2, 2.3], "900 K": [2.6, 2.6, 2.6, 2.8]}, "seebeck_mass_in_electron_masses": {"300 K": [4.7, 4.7, 4.7, 4.3], "600 K": [4.2, 4.2, 4.2, 4.1], "900 K": [4.1, 4.1, 4.1, 4.0]}, "highest_power_factor_over_relaxation_time_1e10_W_per_m_K2_s": {"300 K": 20, "600 K": 40, "900 K": 52}, "doping_at_that_power_factor_per_cm3": {"300 K": 5e+20, "600 K": 1e+21, "900 K": 1e+21}, "seebeck_coefficient_at_that_power_factor_microvolt_per_K": {"300 K": 162, "600 K": 181, "900 K": 226}, "gap_of_these_bands_eV": 4.16}, "structure": {"cell": {"a": 5.396, "b": 5.415, "c": 12.601}, "sites": [["Sr", "2a", 0, 0, 0], ["La", "2a", 0, 0, 0.2799], ["La", "2b", 0.5, 0, 0.5041], ["La", "2b", 0.5, 0, 0.7825], ["Mg", "2b", 0.5, 0, 0.1374], ["Al", "2a", 0, 0, 0.6434], ["O", "2a", 0, 0, 0.4734], ["O", "2a", 0, 0, 0.8037], ["O", "2b", 0.5, 0, 0.3171], ["O", "2b", 0.5, 0, 0.968], ["O", "8f", 0.2435, 0.2397, 0.6443]], "relaxed_in": "r²SCAN", "starting_structure": "a calculated one from the Materials Project"}, "ground_state": {"method": "r²SCAN", "program": "dft", "energy_above_hull_meV_per_atom": 5, "magnetic_order": "none"}, "notes_on_the_results": {"notes": ["The bands are r²SCAN's, corrected by a fit to HSE06's own levels at 38 k-points. Near the edges the fit misses a point that is left out of it by about 2 meV, on average.", "The bands have a gap of 4.16 eV, against a gap of 3.19 eV in r²SCAN with spin–orbit coupling. HSE06 places f bands only roughly, so these results would be unreliable if the narrow f bands of La lay near a band edge, which this calculation doesn't tell.", "Within 0.3 eV of their top, the valence bands have maxima at a point near k = (0.22, 0.19, 0) (2 valleys, in one spin–orbit branch), at a point near k = (0.21, 0.19, 0) (2 valleys, in one spin–orbit branch, 0.02 eV lower), at Γ (one valley, 0.11 eV lower), at the zone-boundary point k = (0, 0, 1) (one valley, 0.16 eV lower) and further off at other points. Here k is in the reciprocal axes of the conventional cell. Valleys with a barrier of under 15 meV between them count as one. Where the coupling parts the spins, a valley that is named for a point may lie beside it.", "The highest power factor is sought among the dopings of 10¹⁷ to 10²¹ per cm³ that give the coefficient the carriers' own sign, and leave the Fermi level within 0.5 eV of the gap. At 600 and 900 K it is still rising at one of those limits."]}, "run_times": {"this_property": ["r²SCAN+SOC single point with band energies, 7 runs (14 atoms, 75 k-points): from 8 s (bands at 8 k-points) to 80 s (bands at 85 k-points) on 16 vCPUs, summing to 3.2 min.", "Gaussian-process model of a hybrid's correction to the bands, 3 runs: 2 to 3 s each on 4 vCPUs (AMD EPYC), summing to 7 s.", "HSE06+SOC single point with band energies, 2 runs (14 atoms, 3×3×3 k-mesh, light settings): 76 s (bands at 18 k-points) and 2.9 min (bands at 12 k-points) on 16 vCPUs.", "BoltzTraP2, band interpolation and Boltzmann transport (14 atoms, 22 bands, 256 irreducible k-points): 9 s on 4 vCPUs (AMD EPYC).", "BoltzTraP2, band interpolation and search for valleys (14 atoms, 22 bands, 256 irreducible k-points): 4 s on 4 vCPUs (AMD EPYC).", "Together these used 2.0 vCPU-hours."]}}